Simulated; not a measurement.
{"formula": "Ca2Au6Zn9", "space_group": "P6/mmm", "property": "Mössbauer parameters", "of": {"nucleus": "197Au"}, "method": {"name": "r²SCAN", "program": "dft", "known_error": "Those of linear gold(I) were 11 to 38% too small, and those of square-planar gold(III) up to 1.9 mm/s off, most of all where the measured one is near zero."}, "notes": ["Spin–orbit coupling is left out, which can move the gradients at and beside Au. In our tests it moved some heavy elements' by next to nothing, and Bi's in Bi₂Se₃ by over half.", "The line was fitted to shifts from −1.47 to +2.45 mm/s, so one outside that range may be further off."], "values": {"sites": {"Au1": {"isomer_shift_mm_per_s": null, "quadrupole_splitting_mm_per_s": -1.81, "Vzz_1e21_V_per_m2": -17.0, "asymmetry": 0, "Vzz_axis": "along c"}, "Au2": {"isomer_shift_mm_per_s": null, "quadrupole_splitting_mm_per_s": -1.08, "Vzz_1e21_V_per_m2": -10.2, "asymmetry": 0, "Vzz_axis": "along c"}}}, "structure": {"cell": {"a": 5.373, "c": 12.981}, "sites": [["Ca", "2e", 0, 0, 0.3386], ["Au", "2c", "1/3", "2/3", 0], ["Au", "4h", "1/3", "2/3", 0.3298], ["Zn", "3g", 0.5, 0, 0.5], ["Zn", "6i", 0.5, 0, 0.162]], "relaxed_in": "r²SCAN", "starting_structure": "a calculated one from the Alexandria database"}, "ground_state": {"method": "r²SCAN", "program": "dft", "energy_above_hull_meV_per_atom": 81, "magnetic_order": "none"}, "notes_on_the_results": {"notes": ["The parameters are for atoms at rest. Velocities are for the γ ray of 77.3 keV. The splitting has the sign of eQVzz, for the ground level's tabulated quadrupole moment Q of +547 mb (Stone, IAEA, INDC(NDS)-0833, 2021). A site's number counts its element's sites in the structure's order.", "At Au1 the isomer shift comes out as +2.79 mm/s.", "At Au2 the isomer shift comes out as +3.31 mm/s.", "By Löwdin's projections in the DFT code, Au1's d orbitals hold 9.80 electrons, and dxy + dx²−y² − (dxz + dyz)/2 − dz² is +0.06, with z along the axis of Vzz; Au2's d orbitals hold 9.74 electrons, and dxy + dx²−y² − (dxz + dyz)/2 − dz² is +0.02, with z along the axis of Vzz. These counts move charge from anions to cations, so they compare only between sites with like neighbours, and to about 0.03 electron. A positive imbalance makes Vzz more positive, but uneven p orbitals, which aren't counted, often outweigh it.", "The isomer shift is against a source in Pt, from the density at the nucleus by a straight line that is fitted to the measured shifts of 12 sites. It misses those by nearly a fifth of their range, so the shift isn't given as a value."]}, "run_times": {"this_property": ["r²SCAN single point with electric field gradients (17 atoms, 720 k-points): 91 s on 4 vCPUs (Intel Xeon).", "r²SCAN single point with electric field gradients on a coarser k-mesh as a check (17 atoms, 324 k-points): 50 s on 4 vCPUs (Intel Xeon).", "r²SCAN single point (17 atoms, 324 k-points): 1.7 min on 4 vCPUs (Intel Xeon).", "Together these used 16 vCPU-minutes."]}}